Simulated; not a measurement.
{"property": "how strain changes a hop's barrier", "host": "fluorite-type CaF2", "formula": "CaF2", "defect": "an interstitial Pt", "symbol": "Pt_i", "method": "Plane-wave PAW DFT, in a supercell of 120 sites with one k-point away from Γ, Gaussian smearing of 0.01 eV and no symmetry, at 0 K and without vibrations, dispersion or spin–orbit coupling. The starts are the lowest form and the highest saddle of the lowest path for long-range travel that a search with elastic bands had found in r²SCAN, without strain and with an older build. r²SCAN relaxed the atoms to 0.005 eV/Å without strain, and to 0.01 at each strain of the series. The saddle, to twice those forces, came from a minimum-mode search that tested its curvature and order once but not its ends, and was mostly followed by relaxations across that mode and our own Newton steps along it. HSE06 and PBEsol each moved the atoms again, without strain. Each method has its own lattice and elastic constants, and its cutoff's middle is 570 eV in r²SCAN, 510 eV in HSE06 and 510 eV in PBEsol. Each relaxed cell was searched for lower electronic states. A strained one starts from the unstrained structure and magnetic order, so another form may come lower under strain. Dipoles come from the stress less the perfect supercell's, averaged over the defect's own symmetry.", "known_error": "This kind missed its check against measurements. The main methods missed five measured migration volumes, all small, by 93% of their mean size on average. Only one was in a host with a gap, germanium, where r²SCAN has the right sign but over twice the size. No saddle's anisotropy was checked. A migration volume can depend on the supercell's size, mostly in oxides and Ge. In r²SCAN a larger supercell changed 13 of 77 migration volumes by over 10% and 0.5 Å³, with a median of 19% among those. Ten of them were among the 32 in oxides, and two among the five in Ge.", "definitions": "Strain and stress are positive in tension. The conventional cell's a lies along x and its b in the plane of x and y, and tensors are listed as xx, yy, zz, yz, xz and xy. The elastic dipole is minus the formation energy's slope in the strain, with the atoms' chemical potentials fixed. The relaxation volume is that energy's slope in the pressure, where 1 Å³ is 6.24 meV/GPa. It's the crystal's change of volume at a fixed number of sites. An atom's listed neighbours are only its nearest, and may leave out bonds that are over about a tenth longer. The barrier is the saddle's energy over the lowest form's, which needn't lie beside it, and leaves out the defect's formation. The migration dipole is the saddle's less the mean over the lowest form's orientations, and a positive migration volume means that pressure raises the barrier. Under biaxial strain the crystal is a film on the named plane with a free face, and under uniaxial stress a bar along the named direction with free sides, both by linear elasticity. Slopes are for the printed orientation under each equivalent plane or direction. The series takes at each sign the one that lowers the energy most, as if the defect could turn, and does so for the form and the saddle separately, so it gives the easiest copy of this hop, which needn't be enough for long-range travel. The barrier's slopes hold only while a strain splits the lowest form's orientations by less than kT.", "notes": ["Another saddle on the path lay within 0.15 eV of this one, and could become the highest under strain.", "This charge needn't be the stable one at a given Fermi level.", "At a biaxial strain of -2% in r²SCAN, the lowest form may have changed its form, as an atom moved 0.33 Å."], "host_crystal": {"space_group": "Fm-3m", "a_b_c_Å": {"r²SCAN": [5.438, 5.438, 5.438], "HSE06": [5.468, 5.468, 5.468], "PBEsol": [5.42, 5.42, 5.42]}, "volume_per_atom_Å3": {"r²SCAN": 13.4, "HSE06": 13.62, "PBEsol": 13.27}, "bulk_modulus_GPa": {"r²SCAN": 89, "HSE06": 83, "PBEsol": 86}, "elastic_constants_in_r²SCAN_GPa": {"C11": 172, "C12": 48, "C44": 35}, "band_gap_eV": {"r²SCAN": 8.03, "HSE06": 9.34, "PBEsol": 7.24}, "gap_under_pressure_meV_per_GPa": {"r²SCAN": 67.1, "HSE06": 76.0, "PBEsol": 67.5}}, "lowest_form": {"charge": 0, "net_spin_μB": 0, "structure_in_r²SCAN": {"point_group_within_0.1_Å": "2/m", "in_words": "One Pt lies between the sites, with 2 F at 1.98 Å and 2 Ca at 2.51 Å. One F has 1 Pt at 1.98 Å and 2 Ca at 2.24 to 2.25 Å, and lies 0.82 Å from a site of F, which in the perfect crystal has 4 neighbours at a mean 2.35 Å. The host's other largest moves are F by 0.81 Å, Ca by 0.59 Å, Ca by 0.59 Å and F by 0.32 Å.", "nearest_atoms_Å": ["F -0.22 -0.94 -0.22", "Pt 0.22 0.94 0.22", "F 0.66 2.83 0.65", "Ca -1.15 -1.82 1.62", "Ca 1.62 -1.83 -1.16", "Ca -1.55 0.91 -1.56", "Ca 1.99 0.98 1.99", "F -2.70 -0.54 -2.72"]}, "Bader_charges_and_volumes_in_r²SCAN": "Pt -0.03 e and 24.4 Å³; F -0.73 e and 11.6 Å³; the perfect host's Ca +1.69 e and 11.3 Å³; the perfect host's F -0.85 e and 14.4 Å³", "elastic_dipole_eV": {"r²SCAN": [17.8, 16.6, 17.8, -0.8, 7.2, -0.8], "HSE06": [17.7, 17.6, 17.7, -0.9, 7.3, -0.9], "PBEsol": [17.2, 16.4, 17.2, -0.9, 6.8, -0.9]}, "relaxation_volume_Å3": {"r²SCAN": 31.2, "HSE06": 33.9, "PBEsol": 31.3}}, "saddle": {"charge": 0, "net_spin_μB": 0, "structure_in_r²SCAN": {"point_group_within_0.1_Å": "1", "in_words": "One Pt lies between the sites, with 1 F at 2.03 Å, 1 F at 2.35 Å, 2 Ca at 2.53 to 2.66 Å and 1 Ca at 2.88 Å. One F has 1 Pt at 2.03 Å and 3 Ca at 2.29 to 2.42 Å, and lies 0.91 Å from a site of F, which in the perfect crystal has 4 neighbours at a mean 2.35 Å. The host's other largest moves are F by 0.83 Å, Ca by 0.58 Å, F by 0.41 Å and Ca by 0.38 Å.", "nearest_atoms_Å": ["F 0.82 0.60 -0.06", "Pt -0.82 -0.60 0.06", "Ca 1.83 -1.31 -0.84", "Ca 1.68 1.54 1.90", "F -2.93 -0.28 1.03", "Ca -1.03 1.82 -1.04", "Ca -1.24 -1.27 2.46", "F 0.59 -2.82 0.44"]}, "Bader_charges_and_volumes_in_r²SCAN": "Pt -0.01 e and 23.2 Å³; F -0.72 e and 11.8 Å³", "elastic_dipole_eV": {"r²SCAN": [17.5, 15.5, 17.8, -2.9, -1.0, -2.7], "HSE06": [17.7, 15.2, 17.4, -3.0, -1.2, -2.5], "PBEsol": [16.8, 14.7, 16.9, -2.8, -0.8, -2.5]}, "relaxation_volume_Å3": {"r²SCAN": 30.3, "HSE06": 32.2, "PBEsol": 29.9}}, "hop": {"largest_moves_between_its_ends": "Pt by (-0.2, 1.1, 0.5) Å and F by (-0.4, 0.5, 0.5) Å", "barrier_eV": {"r²SCAN": 0.79, "HSE06": 0.8, "PBEsol": 0.74}, "migration_dipole_eV": {"r²SCAN": [0.1, -2.0, 0.3, -2.9, -1.0, -2.7], "HSE06": [0.0, -2.5, -0.3, -3.0, -1.2, -2.5], "PBEsol": [-0.1, -2.2, 0.0, -2.8, -0.8, -2.5]}, "migration_volume_Å3": {"r²SCAN": -0.9, "HSE06": -1.7, "PBEsol": -1.4}, "slopes_of_the_barrier": {"meV_per_%_of_biaxial_strain": {"(0 0 1)": {"r²SCAN": 21, "HSE06": 23, "PBEsol": 23}, "(0 1 0)": {"r²SCAN": -15, "HSE06": -10, "PBEsol": -11}, "(1 0 0)": {"r²SCAN": 17, "HSE06": 28, "PBEsol": 22}}, "meV_per_%_of_strain_under_uniaxial_stress": {"[1 1 0]": {"r²SCAN": 46, "HSE06": 43, "PBEsol": 43}, "[1 -1 0]": {"r²SCAN": -35, "HSE06": -31, "PBEsol": -31}, "[1 0 -1]": {"r²SCAN": -18, "HSE06": -20, "PBEsol": -15}, "[0 1 1]": {"r²SCAN": 48, "HSE06": 51, "PBEsol": 47}, "[1 0 1]": {"r²SCAN": 10, "HSE06": 15, "PBEsol": 9}, "[0 1 -1]": {"r²SCAN": -39, "HSE06": -37, "PBEsol": -36}}}, "classical_rates_with_an_assumed_prefactor_of_1e13_per_s": {"at_400_°C": {"log10_of_hops_per_s": {"r²SCAN": 7.1, "HSE06": 7.0, "PBEsol": 7.5}, "factor_at_1_GPa_of_pressure": {"r²SCAN": 1.1, "HSE06": 1.2, "PBEsol": 1.2}, "range_of_the_methods_in_decades": 0.5}}}, "agreement_of_the_methods": "Each of the defect's volumes and slopes has 3 methods. Of the 12 that aren't close to zero, they agree on every sign, and their range is a median 11% of the largest size.", "series_in_r²SCAN": {"hydrostatic_pressure": {"volume_change_%": [-1.5, 0.0, 1.5], "pressure_GPa": [1.39, 0.0, -1.29], "lowest_form": {"change_in_formation_energy_meV": [264, 0, -259], "mean_distance_from_Pt_to_its_2_nearest_F_Å": [1.982, 1.983, 1.984]}, "saddle": {"change_in_formation_energy_meV": [257, 0, -250], "mean_distance_from_Pt_to_its_1_nearest_F_Å": [2.032, 2.029, 2.027]}, "barrier_eV": [0.781, 0.788, 0.797]}, "biaxial_strain_on_(0 0 1)_unless_another_is_named": {"strain_%": [-2.0, -1.0, 0.0, 1.0, 2.0], "stress_GPa": [-4.1, -1.99, 0.0, 1.87, 3.64], "volume_change_per_unit_strain": 1.44, "lowest_form": {"plane": ["(0 0 1)", "(0 0 1)", null, "(0 1 0)", "(0 1 0)"], "change_in_formation_energy_meV": [468, 239, 0, -264, -529], "mean_distance_from_Pt_to_its_2_nearest_F_Å": [1.983, 1.982, 1.983, 1.984, 1.985]}, "saddle": {"plane": ["(0 0 1)", "(0 0 1)", null, "(0 1 0)", "(0 1 0)"], "change_in_formation_energy_meV": [451, 228, 0, -266, -535], "mean_distance_from_Pt_to_its_1_nearest_F_Å": [2.024, 2.027, 2.029, 2.027, 2.026]}, "barrier_eV": [0.771, 0.777, 0.788, 0.786, 0.782]}, "uniaxial_stress_along_[1 1 0]_unless_another_is_named": {"strain_%": [-1.0, 0.0, 1.0], "stress_GPa": [-1.04, 0.0, 1.02], "volume_change_per_unit_strain": 0.38, "lowest_form": {"direction": ["[1 0 -1]", null, "[1 0 1]"], "change_in_formation_energy_meV": [-35, 0, -174], "mean_distance_from_Pt_to_its_2_nearest_F_Å": [1.982, 1.983, 1.983]}, "saddle": {"direction": ["[0 1 1]", null, "[0 1 -1]"], "change_in_formation_energy_meV": [20, 0, -104], "mean_distance_from_Pt_to_its_1_nearest_F_Å": [2.028, 2.029, 2.025]}, "barrier_eV": [0.843, 0.788, 0.858]}}, "run_times": ["r²SCAN relaxation and search for lower states of the perfect supercell, in the DFT code (120 atoms): 142 s on 8 vCPUs (AMD EPYC).", "r²SCAN relaxation and search for lower states, in the DFT code (121 atoms): 356 s on 8 vCPUs (AMD EPYC 9755).", "r²SCAN relaxations and searches for lower states under strain of the perfect supercell, in the DFT code, 7 runs (120 atoms): 169 to 493 s each on 8 vCPUs (AMD EPYC, Intel Xeon).", "r²SCAN relaxations and searches for lower states under strain, in the DFT code (121 atoms): 2,343 s on 8 vCPUs (AMD EPYC 9755).", "r²SCAN saddle search and search for lower states, in the DFT code (121 atoms): 947 s on 8 vCPUs (AMD EPYC 9755).", "r²SCAN saddle searches and searches for lower states under strain, in the DFT code (121 atoms): 3,285 s on 8 vCPUs (AMD EPYC 9755).", "HSE06 relaxation and search for lower states of the perfect supercell, in the DFT code (120 atoms): 22 s on one H200.", "HSE06 relaxation and search for lower states, in the DFT code (121 atoms): 38 s on one H100.", "HSE06 saddle search and search for lower states, in the DFT code (121 atoms): 33 s on one H100.", "PBEsol relaxation and search for lower states of the perfect supercell, in the DFT code (120 atoms): 75 s on 8 vCPUs (AMD EPYC).", "PBEsol relaxation and search for lower states, in the DFT code (121 atoms): 171 s on 8 vCPUs (AMD EPYC 9755).", "PBEsol saddle search and search for lower states, in the DFT code (121 atoms): 173 s on 8 vCPUs (AMD EPYC 9755)."]}